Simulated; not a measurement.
{"series": "Ions by the loss of H from CHBrₙ, in the gas", "what_changes": "the number of Br ligands, n", "about": "These values are gathered from the members' own records, and the series may have further members that aren't given here. A pair of members is compared in the methods that have both. The methods disagree on it if two put it in opposite orders, each by more than any stated margin, and it's otherwise too close to tell if one is within that margin. Signs are counted likewise. A percentage is null where the mean size is within the margin. Agreement between methods doesn't show that they're right.", "quantities": [{"quantity": "the threshold at 0 K of dissociative attachment, with the electron on what is lost, in eV", "methods_and_checks": ["A threshold is the least energy that an electron has to bring for the parts at rest, with no barrier or resonance calculated, and a negative one means that the step gives out energy. Single points in PySCF, in a triple-zeta basis with diffuse functions (quadruple zeta for CCSD(T)), on ωB97X-D3(BJ) structures, with a shared spin–orbit shift and, unless the value is vertical, zero-point energy. A member may never have been made. Each ion has the lowest form that any start reached. Other isomers weren't searched for, and may lie lower. Thresholds of attachment aren't checked against measurements."], "members": [{"member": "e⁻ + CH → C + H⁻", "ωB97M-V": 2.7, "PBE0-D3(BJ)": 2.83, "r²SCAN-D4": 2.66, "B2GP-PLYP-D3(BJ)": 2.85, "CCSD(T)": 2.7}, {"member": "e⁻ + CHBr → CBr + H⁻", "note": "The methods disagree on the spin of CHBr: the triplet is lower in PBE0-D3(BJ), by up to 0.05 eV. The relaxed CHBr is taken as the singlet in every method. In the reference determinant of CCSD(T), CHBr is a mixture of spins (⟨S²⟩ is 0.43, against 0.00 for a pure singlet), which makes CCSD(T) less sure.", "ωB97M-V": 2.69, "PBE0-D3(BJ)": 2.71, "r²SCAN-D4": 2.74, "B2GP-PLYP-D3(BJ)": 2.81, "CCSD(T)": 2.65}, {"member": "e⁻ + CHBr2 → CBr2 + H⁻", "ωB97M-V": 2.96, "PBE0-D3(BJ)": 3.24, "r²SCAN-D4": 3.11, "B2GP-PLYP-D3(BJ)": 3.23, "CCSD(T)": 2.95}, {"member": "e⁻ + CHBr3 → CBr3 + H⁻", "ωB97M-V": 3.22, "PBE0-D3(BJ)": 3.2, "r²SCAN-D4": 3.05, "B2GP-PLYP-D3(BJ)": 3.37, "CCSD(T)": 3.25}], "agreement": {"margin": 0.05, "all methods": {"on_each_member's_sign": {"agree": 4, "disagree": 0}, "on_each_pair's_order": {"agree": 4, "disagree": 2}}, "PBE0-D3(BJ) against ωB97M-V": {"on_each_member's_sign": {"agree": 4, "disagree": 0}, "on_each_pair's_order": {"agree": 4, "disagree": 0, "too_close_to_tell": 2}, "mean_difference": 0.103, "mean_absolute_difference_as_percent_of_the_mean_size": 3.9, "mean_absolute_difference_in_changes_between_members_as_percent_of_their_mean_size": 54.6}, "r²SCAN-D4 against ωB97M-V": {"on_each_member's_sign": {"agree": 4, "disagree": 0}, "on_each_pair's_order": {"agree": 4, "disagree": 1, "too_close_to_tell": 1}, "mean_difference": -0.0025, "mean_absolute_difference_as_percent_of_the_mean_size": 3.5, "mean_absolute_difference_in_changes_between_members_as_percent_of_their_mean_size": 56.8}, "B2GP-PLYP-D3(BJ) against ωB97M-V": {"on_each_member's_sign": {"agree": 4, "disagree": 0}, "on_each_pair's_order": {"agree": 5, "disagree": 0, "too_close_to_tell": 1}, "mean_difference": 0.172, "mean_absolute_difference_as_percent_of_the_mean_size": 6.0, "mean_absolute_difference_in_changes_between_members_as_percent_of_their_mean_size": 24.3}, "CCSD(T) against ωB97M-V": {"on_each_member's_sign": {"agree": 4, "disagree": 0}, "on_each_pair's_order": {"agree": 5, "disagree": 0, "too_close_to_tell": 1}, "mean_difference": -0.005, "mean_absolute_difference_as_percent_of_the_mean_size": 0.7, "mean_absolute_difference_in_changes_between_members_as_percent_of_their_mean_size": 11.9}}}, {"quantity": "the threshold at 0 K of dissociative ionisation, in eV", "methods_and_checks": ["A threshold is the least energy that an electron has to bring for the parts at rest, with no barrier or resonance calculated, and a negative one means that the step gives out energy. Single points in PySCF, in a triple-zeta basis with diffuse functions (quadruple zeta for CCSD(T)), on ωB97X-D3(BJ) structures, with a shared spin–orbit shift and, unless the value is vertical, zero-point energy. A member may never have been made. Each ion has the lowest form that any start reached. Other isomers weren't searched for, and may lie lower. The check that follows covers only the members that are marked as within it. On 16 measured thresholds of dissociative ionisation (of halomethanes, three hydrides and three carbonyls), ωB97M-V is off by a mean of 0.25 eV (2.1%), which passes the limit of 3% that was set beforehand, as do its trends."], "members": [{"member": "e⁻ + CH → C⁺ + H + 2 e⁻", "ωB97M-V": 14.76, "PBE0-D3(BJ)": 14.92, "r²SCAN-D4": 15.0, "B2GP-PLYP-D3(BJ)": 14.68, "CCSD(T)": 14.62}, {"member": "e⁻ + CHBr → CBr⁺ + H + 2 e⁻", "note": "It's within the check. The methods disagree on the spin of CHBr: the triplet is lower in PBE0-D3(BJ), by up to 0.05 eV. The relaxed CHBr is taken as the singlet in every method. In the reference determinant of CCSD(T), CHBr is a mixture of spins (⟨S²⟩ is 0.43, against 0.00 for a pure singlet), which makes CCSD(T) less sure.", "ωB97M-V": 12.14, "PBE0-D3(BJ)": 12.21, "r²SCAN-D4": 12.35, "B2GP-PLYP-D3(BJ)": 12.04, "CCSD(T)": 12.0}, {"member": "e⁻ + CHBr2 → CBr2⁺ + H + 2 e⁻", "ωB97M-V": 12.53, "PBE0-D3(BJ)": 12.45, "r²SCAN-D4": 12.37, "B2GP-PLYP-D3(BJ)": 12.39, "CCSD(T)": 12.51}, {"member": "e⁻ + CHBr3 → CBr3⁺ + H + 2 e⁻", "note": "It's within the check.", "ωB97M-V": 11.76, "PBE0-D3(BJ)": 11.6, "r²SCAN-D4": 11.51, "B2GP-PLYP-D3(BJ)": 11.62, "CCSD(T)": 11.8}], "agreement": {"margin": 0.05, "all methods": {"on_each_member's_sign": {"agree": 4, "disagree": 0}, "on_each_pair's_order": {"agree": 5, "disagree": 0, "too_close_to_tell": 1}}, "PBE0-D3(BJ) against ωB97M-V": {"on_each_member's_sign": {"agree": 4, "disagree": 0}, "on_each_pair's_order": {"agree": 6, "disagree": 0}, "mean_difference": -0.0025, "mean_absolute_difference_as_percent_of_the_mean_size": 0.9, "mean_absolute_difference_in_changes_between_members_as_percent_of_their_mean_size": 11.8}, "r²SCAN-D4 against ωB97M-V": {"on_each_member's_sign": {"agree": 4, "disagree": 0}, "on_each_pair's_order": {"agree": 5, "disagree": 0, "too_close_to_tell": 1}, "mean_difference": 0.01, "mean_absolute_difference_as_percent_of_the_mean_size": 1.7, "mean_absolute_difference_in_changes_between_members_as_percent_of_their_mean_size": 19.6}, "B2GP-PLYP-D3(BJ) against ωB97M-V": {"on_each_member's_sign": {"agree": 4, "disagree": 0}, "on_each_pair's_order": {"agree": 6, "disagree": 0}, "mean_difference": -0.115, "mean_absolute_difference_as_percent_of_the_mean_size": 0.9, "mean_absolute_difference_in_changes_between_members_as_percent_of_their_mean_size": 2.3}, "CCSD(T) against ωB97M-V": {"on_each_member's_sign": {"agree": 4, "disagree": 0}, "on_each_pair's_order": {"agree": 6, "disagree": 0}, "mean_difference": -0.065, "mean_absolute_difference_as_percent_of_the_mean_size": 0.7, "mean_absolute_difference_in_changes_between_members_as_percent_of_their_mean_size": 7.0}}}, {"quantity": "the threshold at 0 K of dissociative attachment, with the electron on what remains, in eV", "methods_and_checks": ["A threshold is the least energy that an electron has to bring for the parts at rest, with no barrier or resonance calculated, and a negative one means that the step gives out energy. Single points in PySCF, in a triple-zeta basis with diffuse functions (quadruple zeta for CCSD(T)), on ωB97X-D3(BJ) structures, with a shared spin–orbit shift and, unless the value is vertical, zero-point energy. A member may never have been made. Each ion has the lowest form that any start reached. Other isomers weren't searched for, and may lie lower. Thresholds of attachment aren't checked against measurements."], "members": [{"member": "e⁻ + CH → C⁻ + H", "ωB97M-V": 2.13, "PBE0-D3(BJ)": 2.0, "r²SCAN-D4": 1.85, "B2GP-PLYP-D3(BJ)": 2.18, "CCSD(T)": 2.18}, {"member": "e⁻ + CHBr → CBr⁻ + H", "note": "The methods disagree on the spin of CHBr: the triplet is lower in PBE0-D3(BJ), by up to 0.05 eV. The relaxed CHBr is taken as the singlet in every method. In the reference determinant of CCSD(T), CHBr is a mixture of spins (⟨S²⟩ is 0.43, against 0.00 for a pure singlet), which makes CCSD(T) less sure.", "ωB97M-V": 1.99, "PBE0-D3(BJ)": 1.74, "r²SCAN-D4": 1.79, "B2GP-PLYP-D3(BJ)": 1.86, "CCSD(T)": 1.92}, {"member": "e⁻ + CHBr2 → CBr2⁻ + H", "ωB97M-V": 1.84, "PBE0-D3(BJ)": 1.8, "r²SCAN-D4": 1.7, "B2GP-PLYP-D3(BJ)": 1.79, "CCSD(T)": 1.75}, {"member": "e⁻ + CHBr3 → CBr3⁻ + H", "ωB97M-V": 1.69, "PBE0-D3(BJ)": 1.62, "r²SCAN-D4": 1.46, "B2GP-PLYP-D3(BJ)": 1.63, "CCSD(T)": 1.59}], "agreement": {"margin": 0.05, "all methods": {"on_each_member's_sign": {"agree": 4, "disagree": 0}, "on_each_pair's_order": {"agree": 5, "disagree": 1}}, "PBE0-D3(BJ) against ωB97M-V": {"on_each_member's_sign": {"agree": 4, "disagree": 0}, "on_each_pair's_order": {"agree": 5, "disagree": 1}, "mean_difference": -0.122, "mean_absolute_difference_as_percent_of_the_mean_size": 6.4, "mean_absolute_difference_in_changes_between_members_as_percent_of_their_mean_size": 46.9}, "r²SCAN-D4 against ωB97M-V": {"on_each_member's_sign": {"agree": 4, "disagree": 0}, "on_each_pair's_order": {"agree": 6, "disagree": 0}, "mean_difference": -0.212, "mean_absolute_difference_as_percent_of_the_mean_size": 11.1, "mean_absolute_difference_in_changes_between_members_as_percent_of_their_mean_size": 30.6}, "B2GP-PLYP-D3(BJ) against ωB97M-V": {"on_each_member's_sign": {"agree": 4, "disagree": 0}, "on_each_pair's_order": {"agree": 6, "disagree": 0}, "mean_difference": -0.0475, "mean_absolute_difference_as_percent_of_the_mean_size": 3.8, "mean_absolute_difference_in_changes_between_members_as_percent_of_their_mean_size": 37.4}, "CCSD(T) against ωB97M-V": {"on_each_member's_sign": {"agree": 4, "disagree": 0}, "on_each_pair's_order": {"agree": 6, "disagree": 0}, "mean_difference": -0.0525, "mean_absolute_difference_as_percent_of_the_mean_size": 4.1, "mean_absolute_difference_in_changes_between_members_as_percent_of_their_mean_size": 32.0}}}]}